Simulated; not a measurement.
{"step": "CHC* → C2* + H*", "face": "HfN(100)", "about": "Part of a network of reactions for the thermal atomic layer deposition of HfN on itself. The slab was cut from the crystal at rev-vdW-DF2's lattice (a = 4.529 Å), and is 6.9 Å thick, with its lowest 50% of atoms held and Hf and N outermost. In rev-vdW-DF2 it had the lowest surface energy of 6 endings with the film's own formula, of 6 low-index faces that aren't polar, each in its smallest cell. In rev-vdW-DF2's tests of this slab with Cl, CO and an adatom, a finer k-mesh than the energies' moved an energy of adsorption by up to 0.02 eV (1.1%), a wider cell (where the site was the same) by 0.01 eV (0.6%), and more held layers by 0.07 eV (3.0%), where the percentages are of those energies' mean size. Its low work function can bring the program's warning of density in the vacuum, but 7.5 Å more vacuum moved the energies of NH₃, NH₂ and Br by at most 0.001 eV (0.1% of their binding). Vibrations are taken on a rigid slab, so by the reduced mass the stretch of a bond to one of its N, other than H's, can be a quarter or more too low.", "method": "Plane-wave PAW DFT in our DFT code. rev-vdW-DF2 made the structures and vibrations, from starts that learned potentials proposed, and r²SCAN+rVV10, optB88-vdW and RPBE are single points on those structures. optB88-vdW is close kin to rev-vdW-DF2, so their agreement shows little, and RPBE has no dispersion, so it binds large fragments too weakly. A star marks what is adsorbed. Each fragment is alone in its cell on a clean face, where a film that grows is crowded and rough. Energies are electronic, with no zero-point energy unless they say so. The slab is Hf40N40, with its lowest 40 atoms held, in a cell of 1.03 nm² by 22.5 Å, with a dipole correction. Its k-mesh is 2×2 shifted for structures and 3×3 for energies, which are extrapolated from a Gaussian smearing of 0.2 eV. Each energy had a search for lower electronic states. rev-vdW-DF2's also tested for a magnet, and the other methods have spin only where it found one. Wavenumbers are with the slab held still, so by the reduced mass the stretch of a bond to one of its atoms is too low, by up to about half where that atom is much the lighter. Reactants and products are each at their lowest found, and apart, from runs that aren't among those timed here. Atoms count as bonded within 1.22 times the sum of their covalent radii plus 0.1 Å, and hollows of different stacking aren't told apart.", "search": "The learned potential PET-MAD began 18 scans and 40 guesses with the bonds half made, and refined the lowest, which it also tried at 24 other places. Another learned potential climbed from 32 copies of the lowest tops. DFT tried 2 of the lowest paths, and a lower one may exist. Moves between sites and conformers are taken to be faster than the step. One calculator jumped between all these structures, which is the likely cause of any warning on its trajectory's energy.", "known_errors": ["Against 15 barriers of small molecules on Ru, Rh, Ir and NiAl, derived from measurements (three are those of functionals that match molecular beams, one of them RPBE), the mean absolute error was 0.41 eV (46% of the mean size) in rev-vdW-DF2, 0.50 (55%) in r²SCAN+rVV10, 0.35 (39%) in optB88-vdW and 0.16 (18%) in RPBE. On average rev-vdW-DF2 put the 7 from the gas 0.56 eV (77%) too low, the 5 splittings on the surface 0.29 eV (31%) too low and the 3 recombinations 0.28 eV (22%) too high. In rev-vdW-DF2, 29 differences between them of over 0.2 eV (0.87 on average) were 58% off, and 86% had the right sign. So rev-vdW-DF2 missed our pass mark (0.2 eV and 25%, with differences under 50% off and 85% right in sign). RPBE met it. Trends between faces are barely tested. No measured case had a halogen, a precursor or a large ligand, or was on Mo or a silicide.", "A random 162 steps were searched again on PET-MAD alone, about three times as hard and from another seed. In rev-vdW-DF2 its top was over 0.1 eV lower (about 14% of a typical barrier) in 24, and that much higher in 11. Only 10 of the lower ones were converged saddles that lead to the products, and those were at most 0.5 eV lower.", "As a test of the program alone, VASP made r²SCAN+rVV10 single points on the same structures for 1099 steps of smaller fragments without spin. Its barriers differed from our DFT code's by a mean 0.004 eV (0.6% of their mean size), and by at most 0.03."], "outcome": "The top is a saddle that was converged on DFT's forces, with a negative curvature along its mode. DFT relaxations from its two sides gave the structures before and after it. Those could stop at 0.05 eV/Å, so either may be a shelf and no true minimum.", "top_above_the_reactants_eV": {"rev-vdW-DF2": 1.54, "r²SCAN+rVV10": 1.51, "optB88-vdW": 1.52, "RPBE": 1.57, "range": "0.06 eV, 4% of their mean size (0.03 eV without RPBE)"}, "reaction_energy_eV": {"rev-vdW-DF2": 0.43, "r²SCAN+rVV10": 0.19, "optB88-vdW": 0.29, "RPBE": 0.31, "range": "0.24 eV, 79% of their mean size (0.24 eV without RPBE)", "signs": "agree"}, "rates": {"about": "By transition-state theory, at kT/h over the highest in free energy of the top and the two sides, with no tunnelling, diffusion or count of equivalent paths. Where two fragments meet, a constant is per site, and is to be multiplied by both coverages. The adsorbate's atoms vibrate harmonically on a rigid slab, with imaginary modes and those under 50 cm⁻¹ raised to that, which understates the entropy of what is loosely bound.", "°C": [200, 300, 400], "forward": {"rev-vdW-DF2_zero_point_change_to_the_top_eV": -0.15, "rev-vdW-DF2_prefactor_over_the_top_at_300_°C_per_s": "8.4e+12", "log10_rate_constant_per_s": {"rev-vdW-DF2": [-2.0, 0.6, 2.5], "r²SCAN+rVV10": [-1.6, 1.0, 2.8], "optB88-vdW": [-1.8, 0.8, 2.6], "RPBE": [-2.3, 0.4, 2.3], "range": [0.7, 0.6, 0.5], "range_without_RPBE": [0.4, 0.4, 0.3]}}, "backward": {"rev-vdW-DF2_zero_point_change_to_the_top_eV": -0.03, "rev-vdW-DF2_prefactor_over_the_top_at_300_°C_per_s": "5.0e+12", "log10_rate_constant_per_s": {"rev-vdW-DF2": [1.1, 3.2, 4.6], "r²SCAN+rVV10": [-1.0, 1.4, 3.1], "optB88-vdW": [-0.2, 2.1, 3.7], "RPBE": [-0.5, 1.8, 3.5], "range": [2.1, 1.8, 1.5], "range_without_RPBE": [2.1, 1.8, 1.5]}}}, "in_rev-vdW-DF2": {"apart": {"CHC*": "C to 2 Hf; C to 1 Hf", "C2*": "C to 2 Hf; C to 1 Hf", "H*": "H to 1 Hf"}, "along_the_path": {"before": {"eV_against_the_top_on_the_structures_mesh": -1.58, "parting_C2–H3_Å": 1.09, "bonded": "C to 2 Hf; C to 1 Hf"}, "top": {"eV_against_the_top_on_the_structures_mesh": 0.0, "parting_C2–H3_Å": 1.52, "bonded": "C to 2 Hf; C to 1 Hf; H to 1 Hf"}, "after": {"eV_against_the_top_on_the_structures_mesh": -0.66, "parting_C2–H3_Å": 2.65, "bonded": "C to 2 Hf; C to 1 Hf; H to 2 Hf"}}, "at_the_top": {"bonds_to_the_slab_Å": {"C1–Hf(s)": [2.23, 2.65], "C2–Hf(s)": [2.24], "H3–Hf(s)": [2.03]}, "own_bonds_Å": {"C1–C2": 1.28}, "bader_charge_e": -1.38, "bader_charges_e": {"C1": -0.64, "C2": -0.53, "H3": -0.21}, "work_function_eV": {"clean": 2.87, "with_it": 3.85}, "d_band_centre_of_the_bonded_atoms_when_clean_eV": 1.44, "largest_move_of_a_slab_atom_Å": 0.36, "wavenumbers_cm-1": "1030i 175 190 356 421 432 891 1140 1664", "structure_Å": "C1 0.00 0.00 1.97; C2 0.25 -1.21 2.32; H3 -0.78 -2.13 1.68; Hf(s) -0.33 1.13 0.07; Hf(s) 0.59 -1.88 0.21"}}, "run_times": ["a search for a fragment's poses with the learned potential PET-MAD (83 atoms): 148 s on 16 vCPUs (AMD EPYC).", "a search for a step's saddles with the learned potential PET-MAD (83 atoms): 1,222 s on 16 vCPUs (Intel Xeon).", "rev-vdW-DF2 search for a saddle and its ends in our DFT code, with the learned potential PET-MAD choosing the steps (83 atoms): 2,358 s on 16 vCPUs (Intel Xeon).", "rev-vdW-DF2 relaxation of a slab in our DFT code (80 atoms): 41 s on 16 vCPUs (AMD EPYC).", "rev-vdW-DF2 single point on a slab in our DFT code, with a search for lower electronic states, 3 runs (80 to 83 atoms): 29 to 457 s each on 16 vCPUs (AMD EPYC).", "r²SCAN+rVV10 single point on a slab in our DFT code, with a search for lower electronic states, 2 runs (80 to 83 atoms): 270 to 399 s each on 16 vCPUs (AMD EPYC, Intel Xeon).", "optB88-vdW single point on a slab in our DFT code, with a search for lower electronic states, 2 runs (80 to 83 atoms): 88 to 164 s each on 16 vCPUs (AMD EPYC, Intel Xeon).", "RPBE single point on a slab in our DFT code, with a search for lower electronic states, 2 runs (80 to 83 atoms): 51 to 115 s each on 16 vCPUs (AMD EPYC, Intel Xeon).", "searches for saddles and their ends with a learned potential, and not DFT (83 atoms): 18 s on one shared H100.", "rev-vdW-DF2 force constants of an adsorbate by finite differences in our DFT code (83 atoms): 559 s on 16 vCPUs (Intel Xeon)."]}